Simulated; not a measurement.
{"formula": "Ca2RuAl3", "space_group": "P6_3/mmc", "property": "orbital make-up of the electronic states", "method": {"name": "r²SCAN, with Löwdin's projections of the states", "program": "our DFT code", "known_error": "In our tests on 61 crystals, our DFT code and VASP agreed within 0.05 eV on a centre and 1 point on a share nine times in ten, but another choice of orbitals often changes a share by 10 to 60% of itself, and typically moves a centre by 0.1 eV, or by 0.3 for an early metal's d and 0.7 for a metal's p."}, "notes": ["Our DFT code projects the states on free atoms' orbitals, made orthogonal by Löwdin's method, and our own script averages over energy, so counts and shares are approximate.", "A shell's centre is the mean energy of the middle 80% of its filled states, over all its element's atoms, and its marks are the means around their 10% and 90% points. Its count includes its share of the bonds, so a formally empty shell has one too.", "Energies are from the Fermi level, and states are counted down to −12 eV, or −17 for Al 3p. A shell may have gaps between its marks, so its centre is a mean and needn't be a level. Weight in a distant band can pull a mark far out, and the centre too.", "Densities of states are of both spins, and are converged to about 5%, except beside narrow peaks and in dips. Those at the Fermi level are averaged over about 0.1 eV, so beside a steep edge they take in its tail.", "The rest of the states lies in shells that aren't named, such as most elements' outer s, or in no orbital, as between the atoms. Most metals' empty p shells aren't projected on, so their neighbours' counts and shares take in part of that weight.", "The empty d shell of Ca is projected on for the shares, and not for the counts.", "The d shell of Ca is wide enough to take in part of the neighbours' states, so its weight at the Fermi level can be too high."], "structure": {"cell": {"a": 5.6, "c": 8.75}, "sites": [["Ca", "4f", "1/3", "2/3", 0.0522], ["Ru", "2a", 0, 0, 0], ["Al", "6h", 0.8422, 0.6844, 0.25]], "relaxed_in": "r²SCAN", "starting_structure": "a calculated one from the Alexandria database"}, "values": {"filled_shells": {"Ru 4d": {"electrons_per_atom": 7.7, "centre_eV": -1.76, "lower_mark_eV": -3.4, "upper_mark_eV": -0.8}, "Al 3p": {"electrons_per_atom": 2.5, "centre_eV": -2.55, "lower_mark_eV": -6.0, "upper_mark_eV": -0.4}}, "states_at_the_fermi_level_per_eV_per_atom": 0.62, "mean_states_per_eV_per_atom_in_ranges_from_the_fermi_level": {"−1.5 to 0 eV": 0.71, "−0.3 to 0 eV": 0.48, "0 to 0.3 eV": 0.63, "0 to 1.5 eV": 0.35}, "shares_at_the_fermi_level_percent": {"Al 3p": 43, "Ru 4d": 26, "Ca 3d": 22, "the rest": 9}, "states_at_the_fermi_level_per_eV_per_atom_of_its_element": {"Ca 3d": 0.42, "Ru 4d": 0.97, "Al 3p": 0.54}}, "ground_state": {"method": "r²SCAN", "program": "our DFT code", "energy_above_hull_meV_per_atom": 48, "magnetic_order": "none"}, "notes_on_the_results": {"notes": ["Within 1.5 eV of the Fermi level the density of states, per eV and atom and averaged over about 0.1 eV, is highest (1.34) at the lower end of that range. Within 1.5 eV of the Fermi level it is lowest (0.14) at +1.30 eV."]}, "run_times": {"this_property": ["Our DFT code, r²SCAN single point with density of states, 2 runs (12 atoms, 256 k-points, 1,568-point k-mesh for the density of states): 12 to 14 s each on 16 vCPUs (AMD EPYC).", "Of these, the runs added for the analysis of the shells (methods run: r²SCAN) used 3.7 vCPU-minutes.", "Of these, the runs added for the analysis of the Fermi level (methods run: r²SCAN) used 3.2 vCPU-minutes.", "A calculation may also rest on runs that weren't added for it."]}}